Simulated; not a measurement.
{"formula": "Sc3ZrCo", "space_group": "C2/m", "property": "a calculation that gave no result", "of": {"calculation": "magnetocrystalline anisotropy", "settings": {"functional": "r2SCAN", "self-consistent": false}}, "method": {"name": "magnetocrystalline anisotropy, for the crystal as relaxed in r²SCAN", "program": "dft"}, "notes": ["The remaining notes are on the crystal's structure and ground state.", "r²SCAN puts the magnetic metals Cr, Fe and Co too low in energy beside many of their compounds, so one that has been made can seem unstable, most of all where that element is among its competing phases."], "caution": "The crystal's structure or ground state is in some doubt; see the notes after the results.", "structure": {"cell": {"a": 10.503, "b": 7.954, "c": 7.385, "beta": 134.66}, "sites": [["Sc", "4i", 0.0472, 0, 0.3372], ["Sc", "8j", 0.2462, 0.3007, 0.7887], ["Zr", "4i", 0.4462, 0, 0.7377], ["Co", "4i", 0.2564, 0, 0.8705]], "relaxed_in": "r²SCAN", "starting_structure": "a calculated one from the Alexandria database"}, "ground_state": {"method": "r²SCAN", "program": "dft", "energy_above_hull_meV_per_atom": 103, "magnetic_order": "ferromagnetic", "kind_of_order_is_decided_in_this_method": false}, "notes_on_the_results": {"notes": ["The anisotropy is not settled, since the spins' response to spin–orbit coupling could not be solved.", "The remaining notes are on the crystal's structure and ground state.", "The magnetic order is undecided, since the lowest states are too close to rank with confidence. DFT often gives a metal weak moments that the real one lacks, so this one's may not be real."]}, "run_times": {"this_calculation": ["r²SCAN single point with force-theorem magnetic anisotropy, stopped by an error (10 atoms, 192 k-points, spin-polarised): 1.9 min on 16 vCPUs (Intel Xeon)."]}}